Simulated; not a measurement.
{"formula": "MgSiO3", "space_group": "R-3", "property": "relaxed structure and ground state", "method": {"name": "r²SCAN", "program": "dft", "in_general": "The crystal is relaxed with density functional theory in a plane-wave PAW code, using r²SCAN, a meta-GGA functional, with spin. DFT starts from a learned potential's guess (PET-MAD or PET-OMat) where that lies near the starting structure, and from the starting structure too where the guess goes far. A few collinear magnetic orders are tried wherever a moment survives, and the relaxation keeps the starting symmetry unless such an order lowers it. All this is at 0 K, for perfectly ordered crystals, without zero-point energy, spin–orbit coupling, a Hubbard U or long-range dispersion forces."}, "structure": {"cell": {"a": 4.731, "c": 13.562}, "sites": [["Mg", "6c", 0, 0, 0.1403], ["Si", "6c", 0, 0, 0.3422], ["O", "18f", 0.0113, 0.3807, 0.9264]], "relaxed_in": "r²SCAN", "starting_structure": "a calculated one from the Materials Project", "before_relaxation": {"space_group": "R-3", "cell": {"a": 4.787, "c": 13.729}, "sites": [["Mg", "6c", 0, 0, 0.1396], ["Si", "6c", 0, 0, 0.3421], ["O", "18f", 0.0114, 0.3815, 0.9265]]}}, "values": {"volume_Å3_per_atom": 8.76, "density_g_per_cm3": 3.81, "formation_energy_eV_per_atom": -2.96, "cohesive_energy_eV_per_atom": 5.94, "band_gap_eV": 7.1, "least_direct_gap_eV": 7.21, "magnetic_order": "none"}, "notes_on_the_results": {"notes": ["Relaxed MgSiO₃: space group R-3, 10 atoms in the primitive cell, 8.76 Å³ per atom, 3.81 g/cm³", "Neighbours: Mg has 6 O (3 at 1.99 and 3 at 2.17 Å) [MgO₆ octahedron, angles 70 to 101°]. Si has 6 O (3 at 1.76 and 3 at 1.83 Å) [SiO₆ octahedron, angles 81 to 97°]. O has 2 Si at 1.76 and 1.83 Å and 2 Mg at 1.99 and 2.17 Å. The shortest Mg–Si distance is 2.74 Å, Si–Si 2.74 Å and Mg–Mg 2.82 Å.", "Formation energy: −2.960 eV per atom, from hcp Mg (space group P6_3/mmc), Si (space group Fd-3m) and O₂ molecules.", "Magnetism: no moments survive from a start with parallel spins.", "Band gap (r²SCAN): 7.10 eV, indirect, from a point near k = (0.08, 0.18, 0.07) to Γ. The least direct gap is 7.21 eV, at Γ. Here k is in the reciprocal axes of the conventional cell."]}, "run_times": {"this_calculation": ["r²SCAN single point, 2 runs (10 atoms): 9 s (448 k-points) and 11 s (100 k-points, spin-polarised) on 4 vCPUs (Intel Xeon).", "r²SCAN relaxation (10 atoms, 100 k-points, 6 steps): 13 s on 4 vCPUs (Intel Xeon).", "r²SCAN single point with band energies, 3 runs (10 atoms, 100 k-points): from 3 s (bands at 19 k-points) to 15 s (bands at 139 k-points) on 4 vCPUs, summing to 28 s.", "Together these used 4.1 vCPU-minutes."]}}